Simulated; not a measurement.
{"material": "Fd-3m LuIr₂(111) on C2/m NbAs₂(10-1)", "family": "joints between two conductors", "design": {"substrate": "NbAs2", "film": "LuIr2", "fit": 1}, "method": "One abrupt interface between two stoichiometric slabs in vacuum, at 0 K, with the film strained to the substrate. Indices are on the axes of each space group's standard setting. Each crystal was relaxed beforehand in r²SCAN+rVV10 in VASP. The learned potential PET-MAD ranked its faces and endings, and with D3 chose the arrangement, and but for magnetic metals and some other magnets set the film's thinning and inner displacements and each slab's far face, which DFT holds as they are. r²SCAN+rVV10 in our DFT code (PAW, 480 eV, dipole correction) relaxed up to 6 Å on each side of the interface, and the same atoms of each slab alone, for up to three pairs of endings. The values are those of the pair with the highest work of separation less the cost of its two cuts, which is the potential's less what the bare slabs gain in DFT.", "check_against_measurements": {"summary": "The works were compared with published values for 30 pairs. The 6 pairs of solid elements, whose values rest on estimated surface energies, were 0.27 J/m² off (root mean square), but the 24 of a metal on a carbide, nitride or boride, mostly measured as liquid drops and then raised by 28% (the median by which the solid metals' calculated surface energies exceed their liquids' measured surface tensions), were 1.3 J/m² too high on average, and their differences hardly beat predicting none (1.15 against 1.26 J/m²). The work functions of 41 faces, nearly all of elements, were 0.31 eV off, and 0.11 eV too low on average. Works between other compounds, and the distance, are unchecked. About a fifth of the library was added after this comparison: most of its magnets, ordered alloys and semimetals, every crystal of over 24 atoms, and those with Pr, Nd or a noble gas.", "properties": {"work of separation": {"bar": "missed, with an error in a change of 1.18 J/m², against a bar of 0.45 and 1.44 for predicting no change", "least_change_taken_as_resolved": "1.45 J/m²"}, "contact potential": {"bar": "missed, with an error in a change of 0.41 eV, against a bar of 0.30 and 0.82 for predicting no change", "least_change_taken_as_resolved": "0.45 eV"}}}, "known_limit": "Where our DFT code holds a lanthanide's 4f shell in the core, it uses pslibrary's PAW files with an added f projector. That projector was set by agreement with VASP, so a repeat in VASP isn't wholly independent.", "warnings": ["The 4f electrons of Lu are held in the core, as for a trivalent atom, by pslibrary's PAW files with an added f projector that was set by agreement with VASP.", "Nothing tests how far the two crystals would react in time, or whether this interface could be grown. Other faces, endings or oxygen contents can give very different values."], "caution": "Some of these results are doubtful; see the notes after them.", "substrate": {"formula": "NbAs2", "space_group": "C2/m", "lattice_lengths_A": [9.362, 3.405, 7.82], "face": "(10-1)", "cells_in_the_ending": 1, "outer_planes_before_relaxing": "As, As at 0.6 Å, Nb at 1.2 Å, Nb at 1.7 Å", "on_the_relaxed_bare_face": "each element's outermost atom lies at a depth of 0.0 Å for As and 1.2 Å for Nb", "bare_work_function_eV": 5.08}, "film": {"formula": "LuIr2", "space_group": "Fd-3m", "lattice_lengths_A": [7.431, 7.431, 7.431], "face": "(111)", "cells_in_the_ending": 1, "outer_planes_before_relaxing": "Lu, Ir at 0.5 Å, Lu at 1.1 Å, Ir₃ at 2.7 Å", "on_the_relaxed_bare_face": "each element's outermost atom lies at a depth of 0.0 Å for Lu and 0.5 Å for Ir", "note": "The lattice lengths are the unstrained crystal's, and the bare levels the strained film's.", "bare_work_function_eV": 3.91}, "fit": "4 cells of LuIr₂(111) on 3 of NbAs₂(10-1), with [1-21] along [101], in 89.5 Å² and 144 atoms; the film is strained by −2.8% and −3.7% in the plane and +3.1% along its normal", "values": {"work_of_separation_J_per_m2": 2.87, "shortest_distance_across_A": 2.36, "contact_potential_eV": -1.17}, "standard_errors": {"contact_potential_eV": 0.08}, "definitions": {"work_of_separation_J_per_m2": "The energy to part the interface into two relaxed slabs, with the film still strained.", "shortest_distance_across_A": "The shortest distance between an atom of the substrate and one of the film.", "contact_potential_eV": "The film's work function less the substrate's, on the bare faces that join.", "standard_errors": "Rough allowances for tied endings, a field in a slab, charge in r²SCAN's bands or a semimetal's gap on the k-mesh. They aren't statistical, and leave out the method's own error."}, "search": ["the learned potential PET-MAD, with D3's dispersion, relaxed 48 placings of 3 pairs of endings, and has a work of separation of 3.17 J/m² for this one", "NbAs₂ ends, before relaxing and in one cell of its face, in As, As at 0.6 Å, Nb at 1.2 Å, Nb at 1.7 Å", "LuIr₂ ends, before relaxing and in one cell of its face, in Lu, Ir at 0.5 Å, Lu at 1.1 Å, Ir₃ at 2.7 Å"], "other_endings": ["in the same DFT with LuIr₂ ending in Ir₃, Lu at 1.6 Å, Ir at 2.1 Å, Lu at 2.7 Å, which ranks 0.51 J/m² behind: contact potential +0.40 eV and work of separation 2.34 J/m², with a bare work function of 5.48 eV for LuIr₂ and Ir–As nearest across (its joined cell's furthest atom, of Ir, moved 0.58 Å)", "in the same DFT with LuIr₂ ending in Lu, Ir₃ at 1.6 Å, which ranks 0.89 J/m² behind: contact potential −2.64 eV and work of separation 1.96 J/m², with a bare work function of 2.43 eV for LuIr₂ and Ir–As nearest across (its joined cell's furthest atom, of Ir, moved 1.06 Å)"], "bonding": "shortest distance across 2.36 Å (Ir–As, the film's atom first); contacts within 1.17 times their covalent radii and 0.7 Å of both atoms' shortest: Ir–As 6.7 per nm² at 2.36–2.76 Å, Lu–As 16.8 per nm² at 2.70–3.36 Å, Lu–Nb 4.5 per nm² at 2.96–3.40 Å, Ir–Nb 1.1 per nm² at 3.11 Å", "structure": {"cell_A": [[0.0, 8.761, 0.0], [-10.214, 0.0, 0.0], [0.0, 0.0, 40.32]], "symbols": "As As Nb Nb As As As As Nb Nb As As As As Nb Nb As As As As Nb Nb As As As As Nb Nb As As As As Nb Nb As As As As Nb Nb As As As As Nb Nb As As As As Nb Nb As As As As Nb Nb As As As As Nb Nb As As As As Nb Nb As As Ir Ir Ir Lu Ir Lu Ir Ir Ir Lu Ir Lu Ir Ir Ir Lu Ir Lu Ir Ir Ir Lu Ir Lu Ir Ir Ir Lu Ir Lu Ir Ir Ir Lu Ir Lu Ir Ir Ir Lu Ir Lu Ir Ir Ir Lu Ir Lu Ir Ir Ir Lu Ir Lu Ir Ir Ir Lu Ir Lu Ir Ir Ir Lu Ir Lu Ir Ir Ir Lu Ir Lu", "substrate_atoms": 72, "positions_from_the_learned_potential_A": [[-6.81, 8.43, 6.96], [-3.4, 3.32, 7.44], [-5.11, 1.44, 8.11], [-5.11, 7.22, 8.63], [-6.81, 5.17, 8.99], [-3.41, 0.16, 9.82], [-5.11, 2.64, 10.49], [-5.11, 6.36, 11.14], [-3.41, 4.38, 11.63], [-6.81, 1.38, 12.21], [-5.11, 8.16, 12.74], [-5.11, 3.12, 13.39], [-6.81, 5.56, 14.11], [-3.4, 0.52, 14.75], [-5.11, 7.31, 15.28], [-5.1, 4.35, 15.89], [-6.79, 2.37, 16.3], [-3.4, 6.04, 17.06], [-5.11, 8.41, 17.7], [-5.13, 3.45, 18.48], [-3.41, 1.45, 18.85], [-6.87, 7.26, 19.52], [-5.24, 5.28, 20.29], [-5.18, 0.36, 20.43], [-3.4, 8.43, 6.96], [-0.0, 3.32, 7.44], [-1.71, 1.44, 8.11], [-1.7, 7.22, 8.63], [-3.4, 5.17, 8.99], [-0.0, 0.16, 9.82], [-1.7, 2.64, 10.49], [-1.7, 6.36, 11.14], [-0.0, 4.38, 11.63], [-3.4, 1.38, 12.21], [-1.7, 8.16, 12.74], [-1.7, 3.12, 13.39], [-3.4, 5.56, 14.11], [-0.0, 0.52, 14.75], [-1.7, 7.31, 15.28], [-1.72, 4.31, 15.89], [-3.42, 2.34, 16.37], [-0.0, 5.98, 16.98], [-1.74, 8.59, 17.63], [-1.72, 3.51, 18.59], [-10.2, 1.53, 18.86], [-3.37, 7.29, 19.42], [-1.57, 5.52, 20.1], [-1.59, 0.29, 20.56], [-10.21, 8.43, 6.96], [-6.81, 3.32, 7.44], [-8.52, 1.44, 8.11], [-8.51, 7.22, 8.63], [-10.21, 5.17, 8.99], [-6.81, 0.16, 9.82], [-8.51, 2.64, 10.49], [-8.51, 6.36, 11.14], [-6.81, 4.38, 11.63], [-10.21, 1.38, 12.21], [-8.51, 8.16, 12.74], [-8.51, 3.12, 13.39], [-10.21, 5.56, 14.11], [-6.81, 0.52, 14.75], [-8.51, 7.31, 15.28], [-8.5, 4.32, 15.87], [-10.21, 2.34, 16.36], [-6.82, 6.07, 17.07], [-8.45, 8.55, 17.6], [-8.48, 3.5, 18.52], [-6.81, 1.44, 18.72], [-10.16, 7.38, 19.14], [-8.65, 5.41, 20.25], [-8.48, 0.43, 20.51], [-3.45, 0.73, 33.34], [-0.87, 0.73, 33.33], [-2.16, 7.28, 33.36], [-9.82, 7.29, 31.97], [-2.16, 8.74, 31.18], [-9.81, 1.47, 30.65], [-0.86, 8.07, 29.01], [-8.5, 8.08, 28.92], [-2.13, 1.53, 29.12], [-9.82, 1.46, 27.39], [-9.78, 7.28, 26.77], [-2.13, 0.01, 26.36], [-8.53, 6.58, 24.4], [-0.88, 6.6, 24.59], [-9.75, 0.06, 24.66], [-2.19, 0.09, 23.27], [-10.02, 1.53, 22.19], [-9.91, 7.3, 22.1], [-8.55, 0.73, 33.34], [-5.97, 0.73, 33.33], [-7.27, 7.28, 33.36], [-4.71, 7.29, 31.97], [-7.27, 8.74, 31.18], [-4.7, 1.47, 30.65], [-5.96, 8.07, 29.01], [-3.39, 8.08, 28.92], [-7.24, 1.53, 29.12], [-4.71, 1.46, 27.39], [-4.75, 7.28, 26.83], [-7.27, 0.01, 26.26], [-3.4, 6.55, 24.73], [-5.99, 6.55, 24.61], [-4.7, 0.02, 24.7], [-7.2, 0.02, 23.03], [-4.68, 1.54, 22.43], [-4.64, 7.2, 22.26], [-6.0, 5.11, 33.34], [-3.42, 5.11, 33.33], [-4.71, 2.9, 33.36], [-2.16, 2.91, 31.97], [-4.72, 4.36, 31.18], [-2.15, 5.85, 30.65], [-3.41, 3.69, 29.01], [-0.84, 3.7, 28.92], [-4.69, 5.91, 29.12], [-2.16, 5.84, 27.39], [-2.13, 2.91, 26.82], [-4.72, 4.37, 26.33], [-0.83, 2.2, 24.64], [-3.42, 2.21, 24.67], [-2.12, 4.38, 24.63], [-4.74, 4.28, 23.15], [-2.21, 5.76, 22.38], [-2.23, 2.95, 21.55], [-0.89, 5.11, 33.34], [-8.53, 5.11, 33.33], [-9.82, 2.9, 33.36], [-7.26, 2.91, 31.97], [-9.82, 4.36, 31.18], [-7.26, 5.85, 30.65], [-8.52, 3.69, 29.01], [-5.95, 3.7, 28.92], [-9.79, 5.91, 29.12], [-7.27, 5.84, 27.39], [-7.34, 2.89, 26.78], [-9.81, 4.4, 26.25], [-5.99, 2.18, 24.67], [-8.49, 2.23, 24.21], [-7.29, 4.4, 24.67], [-9.85, 4.33, 22.98], [-7.11, 5.79, 22.19], [-7.3, 2.99, 21.49]], "relaxed_positions_A": [[-6.81, 8.43, 6.96], [-3.4, 3.32, 7.44], [-5.11, 1.44, 8.11], [-5.11, 7.22, 8.63], [-6.81, 5.17, 8.99], [-3.41, 0.16, 9.82], [-5.11, 2.64, 10.49], [-5.11, 6.36, 11.14], [-3.41, 4.38, 11.63], [-6.81, 1.38, 12.21], [-5.11, 8.16, 12.74], [-5.11, 3.12, 13.39], [-6.81, 5.56, 14.11], [-3.4, 0.52, 14.75], [-5.11, 7.31, 15.28], [-5.11, 4.35, 15.87], [-6.79, 2.38, 16.31], [-3.4, 6.06, 17.05], [-5.12, 8.46, 17.7], [-5.15, 3.49, 18.5], [-3.41, 1.49, 18.87], [-6.84, 7.3, 19.52], [-5.24, 5.34, 20.31], [-5.21, 0.45, 20.45], [-3.4, 8.43, 6.96], [0.0, 3.32, 7.44], [-1.71, 1.44, 8.11], [-1.7, 7.22, 8.63], [-3.4, 5.17, 8.99], [-0.0, 0.16, 9.82], [-1.7, 2.64, 10.49], [-1.7, 6.36, 11.14], [-0.0, 4.38, 11.63], [-3.4, 1.38, 12.21], [-1.7, 8.16, 12.74], [-1.7, 3.12, 13.39], [-3.4, 5.56, 14.11], [0.0, 0.52, 14.75], [-1.7, 7.31, 15.28], [-1.72, 4.31, 15.89], [-3.43, 2.36, 16.39], [-0.01, 6.01, 16.98], [-1.75, 8.61, 17.65], [-1.73, 3.55, 18.64], [-10.22, 1.54, 18.89], [-3.38, 7.32, 19.46], [-1.58, 5.55, 20.14], [-1.59, 0.29, 20.59], [-10.21, 8.43, 6.96], [-6.81, 3.32, 7.44], [-8.52, 1.44, 8.11], [-8.51, 7.22, 8.63], [-10.21, 5.17, 8.99], [-6.81, 0.16, 9.82], [-8.51, 2.64, 10.49], [-8.51, 6.36, 11.14], [-6.81, 4.38, 11.63], [-10.21, 1.38, 12.21], [-8.51, 8.16, 12.74], [-8.51, 3.12, 13.39], [-10.21, 5.56, 14.11], [-6.81, 0.52, 14.75], [-8.51, 7.31, 15.28], [-8.5, 4.32, 15.87], [-10.22, 2.35, 16.37], [-6.81, 6.08, 17.05], [-8.46, 8.57, 17.61], [-8.49, 3.53, 18.56], [-6.83, 1.47, 18.73], [-10.18, 7.39, 19.17], [-8.6, 5.47, 20.2], [-8.49, 0.44, 20.53], [-3.43, 0.71, 33.42], [-0.85, 0.71, 33.41], [-2.14, 7.27, 33.44], [-9.8, 7.28, 32.05], [-2.14, 8.72, 31.26], [-9.79, 1.45, 30.73], [-0.83, 8.05, 29.09], [-8.48, 8.07, 29.0], [-2.11, 1.52, 29.2], [-9.8, 1.45, 27.47], [-9.75, 7.26, 26.84], [-2.12, 0.02, 26.43], [-8.56, 6.61, 24.43], [-0.89, 6.66, 24.65], [-9.73, 0.11, 24.81], [-2.15, 0.09, 23.33], [-9.98, 1.46, 22.29], [-9.88, 7.27, 22.12], [-8.53, 0.71, 33.42], [-5.95, 0.71, 33.41], [-7.25, 7.27, 33.44], [-4.69, 7.28, 32.05], [-7.25, 8.72, 31.26], [-4.68, 1.45, 30.73], [-5.94, 8.05, 29.09], [-3.37, 8.07, 29.0], [-7.22, 1.52, 29.2], [-4.69, 1.45, 27.47], [-4.72, 7.26, 26.87], [-7.25, 0.03, 26.36], [-3.43, 6.59, 24.66], [-5.99, 6.61, 24.62], [-4.69, 0.1, 24.84], [-7.23, 0.03, 23.11], [-4.68, 1.54, 22.47], [-4.67, 7.31, 22.29], [-5.98, 5.1, 33.42], [-3.4, 5.09, 33.41], [-4.69, 2.89, 33.44], [-2.14, 2.9, 32.05], [-4.7, 4.34, 31.26], [-2.13, 5.84, 30.73], [-3.39, 3.67, 29.09], [-0.82, 3.69, 29.0], [-4.67, 5.9, 29.2], [-2.14, 5.83, 27.47], [-2.13, 2.88, 26.88], [-4.7, 4.39, 26.39], [-0.84, 2.26, 24.61], [-3.38, 2.28, 24.6], [-2.09, 4.46, 24.85], [-4.71, 4.38, 23.18], [-2.19, 5.76, 22.44], [-2.17, 2.96, 21.68], [-0.87, 5.1, 33.42], [-8.51, 5.09, 33.41], [-9.8, 2.89, 33.44], [-7.24, 2.9, 32.05], [-9.8, 4.34, 31.26], [-7.24, 5.84, 30.73], [-8.49, 3.67, 29.09], [-5.93, 3.69, 29.0], [-9.77, 5.9, 29.2], [-7.25, 5.83, 27.47], [-7.3, 2.88, 26.84], [-9.78, 4.4, 26.34], [-5.96, 2.25, 24.66], [-8.45, 2.26, 24.27], [-7.27, 4.46, 24.77], [-9.82, 4.36, 23.09], [-7.15, 5.8, 22.22], [-7.25, 2.97, 21.6]], "largest_force_eV_per_A": 0.054}, "notes_on_the_results": {"warnings": ["NbAs₂ has few states at its Fermi level, which its faces, strain or doping can therefore move, and it's calculated without spin–orbit coupling. On this k-mesh its slab shows a gap of 0.16 eV, within which that level is unsure, and the standard errors allow half of it."]}, "run_times": ["structure search with the learned potential PET-MAD and D3 (144 atoms): 395 s on 16 vCPUs (AMD EPYC).", "r²SCAN+rVV10 relaxation of a slab in our DFT code, 7 runs (72 to 144 atoms): 400 to 4,195 s each on 16 vCPUs (AMD EPYC, Intel Xeon).", "r²SCAN+rVV10 single point of a slab in our DFT code, 3 runs (144 atoms): 2,049 to 3,668 s each on 60 vCPUs (Intel Xeon).", "r²SCAN+rVV10 relaxation of a slab in our DFT code (72 atoms): 160 s on 16 vCPUs (Intel Xeon).", "r²SCAN+rVV10 single point of a slab in our DFT code (72 atoms): 106 s on 16 vCPUs (AMD EPYC).", "r²SCAN+rVV10 single point of a slab in our DFT code, 3 runs (72 atoms): 671 to 1,704 s each on 16 vCPUs (AMD EPYC, Intel Xeon)."]}